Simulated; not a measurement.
{"formula": "Na5AgCl6", "space_group": "C2/m", "property": "band gap", "method": {"name": "HSE06, without phonons or spin–orbit coupling, but for the values that name the coupling", "program": "dft"}, "notes": ["Coordinates of k are in the reciprocal axes of the conventional cell."], "structure": {"cell": {"a": 6.855, "b": 11.873, "c": 6.853, "beta": 109.46}, "sites": [["Na", "2a", 0, 0, 0], ["Na", "4g", 0, 0.3348, 0], ["Na", "4h", 0, 0.167, 0.5], ["Ag", "2d", 0, 0.5, 0.5], ["Cl", "4i", 0.25, 0, 0.749], ["Cl", "8j", 0.25, 0.3335, 0.7502]], "relaxed_in": "r²SCAN", "starting_structure": "a calculated one from the Alexandria database"}, "values": {"band_gap_eV": 4.85, "gap_type": "indirect", "valence_top_at": "zone-boundary point k = (0, 1, 0)", "conduction_bottom_at": "Γ", "least_direct_gap_eV": 4.99, "least_direct_gap_at": "Γ", "band_gap_with_spin_orbit_eV": 4.83}, "ground_state": {"method": "r²SCAN", "program": "dft", "energy_above_hull_meV_per_atom": 3, "band_gap_eV": 3.93, "magnetic_order": "none"}, "notes_on_the_results": {"notes": ["The gap with spin–orbit coupling is HSE06's, less the 0.02 eV that the coupling takes from the gap in r²SCAN on this structure."], "on_the_method": {"known_error": "In our tests on ten ionic halides to which it gave 4 to 6 eV, HSE06 was 1.1 to 2.6 eV narrower than the measured band gap."}}, "run_times": {"this_property": ["HSE06 single point with band energies (12 atoms, 3×3×3 k-mesh, bands at 5 k-points): 15 s on 16 vCPUs (AMD EPYC).", "r²SCAN+SOC single point with band energies (12 atoms, 36 k-points, with a search for the band edges over many further k-points): 13 s on 16 vCPUs (Intel Xeon).", "Together these used 7.5 vCPU-minutes.", "Of these, the runs added for a study of the band edges with spin–orbit coupling (methods run: r²SCAN+SOC) used 3.5 vCPU-minutes.", "A calculation may also rest on runs that weren't added for it."]}}